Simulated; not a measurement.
{"formula": "Na4Mn3CrSe8", "space_group": "R-3m", "property": "band gap", "method": {"name": "HSE06, without phonons or spin–orbit coupling", "program": "dft", "known_error": "In our tests HSE06 and r²SCAN disagreed on which magnets are half-metals, as on Co₂MnSi and Co₂FeSi, and we have no test of one spin's gap against measurement."}, "notes": ["HSE06 exaggerates a metal's splitting of the spins, and can make a half-metal of one that really has no such gap, or no moments.", "The calculation keeps the crystal's symmetry, so it could miss a gap that needs orbitals or charges to order, or atoms to pair.", "The remaining notes are on the crystal's structure and ground state.", "Without a U, r²SCAN can turn an insulating sulfide or selenide with moments into a metal, as r²SCAN did GaV₄S₈ in our tests, though most such metals had no gap in HSE06 either.", "r²SCAN can give a metal moments that are too large, or that the real one lacks, and can choose the wrong order."], "values": {"band_gap_eV": 0.0, "gap_of_one_spin_eV": 2.78}, "structure": {"cell": {"a": 7.57, "c": 20.543}, "sites": [["Na", "3a", 0, 0, 0], ["Na", "9e", 0.5, 0, 0], ["Mn", "9d", 0.5, 0, 0.5], ["Cr", "3b", 0, 0, 0.5], ["Se", "6c", 0, 0, 0.2359], ["Se", "18h", 0.1639, 0.8361, 0.5683]], "relaxed_in": "r²SCAN", "starting_structure": "a calculated one from the Alexandria database"}, "ground_state": {"method": "r²SCAN", "program": "dft", "energy_above_hull_meV_per_atom": 2, "band_gap_eV": 0.0, "magnetic_order": "ferromagnetic"}, "notes_on_the_results": {"notes": ["It is a half-metal in HSE06: the minority spin has a gap of 2.78 eV, with the Fermi level about 0.6 eV above the gap's lower edge.", "In r²SCAN it is a half-metal too."]}, "run_times": {"this_property": ["HSE06 single point with band energies (16 atoms, 4×4×4 k-mesh, bands at 4 k-points, spin-polarised): 1.8 min on 16 vCPUs (AMD EPYC).", "HSE06 single point with band energies (16 atoms, 4×4×4 k-mesh, bands at 4 k-points, spin-polarised): 2.2 min on 32 vCPUs (Intel Xeon).", "PBEsol+U single point, 6 runs (16 atoms, 2×2×2 k-mesh, spin-polarised): 9 to 16 s each on 4 vCPUs (Intel Xeon), summing to 79 s.", "PBEsol+U search for the lowest filling of the orbitals (16 atoms, 2×2×2 k-mesh, spin-polarised, light settings): 15 s on 4 vCPUs (Intel Xeon).", "Together these used 1.8 vCPU-hours."]}}